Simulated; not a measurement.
{"formula": "ScNiRhPd", "space_group": "Pmmm", "property": "plasma frequency and Fermi velocity", "method": {"name": "r²SCAN", "program": "The DFT code and BoltzTraP2 26.3.1", "known_error": "In our tests on 28 metals, its plasma frequencies missed the measured ones by 13% in the median and were mostly too high, most of all in the magnets Fe and FeSn, at 1.7 and 2.6 times the measured."}, "notes": ["BoltzTraP2 interpolated the bands from 546 irreducible k-points. The sums over the Fermi surface are at 300 K, without spin–orbit coupling. The plasma frequency is Drude's, unscreened. All electrons are taken to have one mean free path λ, which isn't calculated. Correlations that make electrons heavier are left out.", "These are the figures of the magnetic order that is given, and can change much with that order.", "The remaining notes are on the crystal's structure and ground state.", "r²SCAN can give a metal moments that are too large, or that the real one lacks, and can choose the wrong order."], "values": {"plasma_frequency_eV": 4.92, "rms_fermi_velocity_1e5_m_per_s": 4.49, "resistivity_times_mean_free_path_1e-16_ohm_m2": 9.92, "lowest_plasma_frequency_eV": 4.73, "highest_plasma_frequency_eV": 5.12, "resistivity_times_mean_free_path_along_best_axis_1e-16_ohm_m2": 9.22, "resistivity_times_mean_free_path_along_worst_axis_1e-16_ohm_m2": 10.8, "spin_polarisation_of_current_percent": -6}, "structure": {"cell": {"a": 3.703, "b": 3.891, "c": 4}, "sites": [["Sc", "1a", 0, 0, 0], ["Ni", "1g", 0, 0.5, 0.5], ["Rh", "1f", 0.5, 0.5, 0], ["Pd", "1d", 0.5, 0, 0.5]], "relaxed_in": "r²SCAN", "starting_structure": "a calculated one from the Alexandria database"}, "ground_state": {"method": "r²SCAN", "program": "dft", "energy_above_hull_meV_per_atom": 60, "magnetic_order": "ferromagnetic"}, "notes_on_the_results": {"notes": ["The plasma frequency is 5.12 eV along c, 4.91 along a and 4.73 along b, with a root mean square of 4.92.", "The resistivity times λ is 9.22 × 10⁻¹⁶ Ω m² along c, 9.90 along a and 10.8 along b, with a harmonic mean of 9.92.", "The mean plasma frequency is 3.37 eV for the majority spin and 3.59 eV for the minority spin, which add in squares. In these sums the two spins have 0.19 and 0.48 states per eV and atom, with root-mean-square velocities of 5.81 and 3.85 × 10⁵ m/s. With one relaxation time, the current's spin polarisation is 6%, in favour of the minority spin."]}, "run_times": {"this_property": ["r²SCAN single point with band energies, 3 runs (4 atoms, 3,640 k-points, spin-polarised): from 15 s (bands at 220 k-points) to 16 s (bands at 320 k-points) on 16 vCPUs (AMD EPYC), summing to 47 s.", "BoltzTraP2, band interpolation and Boltzmann transport, 2 runs (4 atoms, 9 bands): 10 s (220 irreducible k-points) and 17 s (546 irreducible k-points) on 4 vCPUs (AMD EPYC).", "Together these used 14 vCPU-minutes."]}}